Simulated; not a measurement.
{"formula": "VFePd4", "space_group": "Pmmm", "property": "electric field gradients and quadrupole couplings", "method": {"name": "r²SCAN", "program": "our DFT code", "known_error": "In our tests on 74 crystals, none a known magnet or with a U, 83 quadrupole couplings lay typically 10% from the measured ones, but small ones can be far off, and in four salts with nearly degenerate d orbitals Fe's Mössbauer splittings were mostly 1.6 to 3 times too large."}, "notes": ["The gradients are for atoms at rest. Vzz is the tensor's principal value of largest size. A coupling is the size of eQVzz/h, for the isotope's tabulated quadrupole moment Q (Stone, IAEA, INDC(NDS)-0833, 2021). A site's number counts its element's sites in the structure's order.", "The gradients are those of the magnetic state, whose order, uneven filling of the orbitals or slight distortion can give a site a gradient or an asymmetry that the structure's symmetry forbids. Where it makes a site's atoms differ, the largest is given. An NQR line leaves out the hyperfine field of that order, which would split it.", "The remaining notes are on the crystal's structure and ground state.", "r²SCAN puts the magnetic metals Cr, Fe and Co too low in energy beside many of their compounds, so one that has been made can seem unstable, most of all where that element is among its competing phases.", "r²SCAN can give a metal moments that are too large, or that the real one lacks, and can choose the wrong order."], "caution": "Some of these results are doubtful; see the notes after them.", "values": {"sites": {"V": {"Vzz_1e21_V_per_m2": -2.44, "asymmetry": 0.3, "Vzz_axis": "along b", "isotope": "51V", "quadrupole_coupling_size_MHz": 3.07, "highest_NQR_line_MHz": 0.651}, "Fe": {"Vzz_1e21_V_per_m2": -0.61, "asymmetry": 0.48}, "Pd1": {"Vzz_1e21_V_per_m2": -2.39, "asymmetry": 0.57, "isotope": "105Pd", "quadrupole_coupling_size_MHz": 38.1, "highest_NQR_line_MHz": 10.8}, "Pd2": {"Vzz_1e21_V_per_m2": 5.2, "asymmetry": 0.38, "isotope": "105Pd", "quadrupole_coupling_size_MHz": 82.9, "highest_NQR_line_MHz": 24.2}}}, "structure": {"cell": {"a": 2.791, "b": 3.7, "c": 8.309}, "sites": [["V", "1a", 0, 0, 0], ["Fe", "1h", 0.5, 0.5, 0.5], ["Pd", "2q", 0, 0, 0.3384], ["Pd", "2t", 0.5, 0.5, 0.1612]], "relaxed_in": "r²SCAN", "starting_structure": "a calculated one from the Open Quantum Materials Database"}, "ground_state": {"method": "r²SCAN", "program": "our DFT code", "energy_above_hull_meV_per_atom": 32, "magnetic_order": "ferrimagnetic"}, "notes_on_the_results": {"notes": ["By Löwdin's projections, V's d orbitals hold 3.74 electrons, and dxy + dx²−y² − (dxz + dyz)/2 − dz² is −0.05, with z along the axis of Vzz. These counts move charge from anions to cations, so they compare only between sites with like neighbours, and to about 0.03 electron. A positive imbalance makes Vzz more positive, but uneven p orbitals, which aren't counted, often outweigh it.", "The gradient at Pd1 and Pd2 is what is left of large parts that cancel. In our repeats of gradients over 0.3 × 10²¹ V/m² that passed our other checks, our DFT code's and VASP's sizes differed by over a quarter at 3 of 36 sites of Pd and 12 of 55 of Pt.", "At Fe, Pd1 and Pd2, a coarser mesh of k-points may change the gradient by up to a quarter, or by 0.04 × 10²¹ V/m² where it is small."]}, "run_times": {"this_property": ["Our DFT code, r²SCAN single point with electric field gradients, 2 runs (6 atoms, spin-polarised): 63 s (2,160 k-points) and 1.8 min (4,410 k-points) on 16 vCPUs (AMD EPYC).", "Our DFT code, r²SCAN single point (6 atoms, 1,050 k-points, spin-polarised): 2.0 min on 4 vCPUs (AMD EPYC).", "Together these used 53 vCPU-minutes."]}}